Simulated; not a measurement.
{"step": "Mo(NH)Cl4* → MoCl4* + NH*", "face": "β-Mo₂N(001)", "about": "Part of a network of reactions for the thermal atomic layer deposition of Mo2N on itself. The slab was cut from the crystal at rev-vdW-DF2's lattice (a = 4.244, c = 7.987 Å), and is 10.3 Å thick, with its lowest 67% of atoms held and Mo and N outermost. In rev-vdW-DF2 it had the lowest surface energy of 12 endings with the film's own formula, of 8 low-index faces that aren't polar, each in its smallest cell. In rev-vdW-DF2's tests of this slab with Cl, CO and an adatom, a finer k-mesh than the energies' moved an energy of adsorption by up to 0.03 eV (1.3%), a wider cell (where the site was the same) by 0.01 eV (0.4%), and more held layers by 0.01 eV (0.6%), where the percentages are of those energies' mean size. In rev-vdW-DF2 3.5% of the bulk crystal's phonon modes are imaginary, down to 125i cm⁻¹, so it may distort, though this slab didn't. By that functional's static energies this ending would take up more N wherever the film is stable, so a lone fragment here binds to a face that would probably be partly covered. Vibrations are taken on a rigid slab, so by the reduced mass the stretch of a bond to one of its N, other than H's, can be a quarter or more too low. The film is taken to be this form of the crystal, though it may grow in another, or be amorphous.", "method": "Plane-wave PAW DFT in our DFT code. rev-vdW-DF2 made the structures and vibrations, from starts that learned potentials proposed, and r²SCAN+rVV10, optB88-vdW and RPBE are single points on those structures. optB88-vdW is close kin to rev-vdW-DF2, so their agreement shows little, and RPBE has no dispersion, so it binds large fragments too weakly. A star marks what is adsorbed. Each fragment is alone in its cell on a clean face, where a film that grows is crowded and rough. Energies are electronic, with no zero-point energy unless they say so. The slab is Mo72N36, with its lowest 72 atoms held, in a cell of 1.08 nm² by 27.5 Å, with a dipole correction. Its k-mesh is 2×2 shifted for structures and 3×3 shifted for energies, which are extrapolated from a Gaussian smearing of 0.2 eV. Each energy had a search for lower electronic states. rev-vdW-DF2's also tested for a magnet, and the other methods have spin only where it found one. Wavenumbers are with the slab held still, so by the reduced mass the stretch of a bond to one of its atoms is too low, by up to about half where that atom is much the lighter. Reactants and products are each at their lowest found, and apart, from runs that aren't among those timed here. For a metal complex that any cycle doses, a whole silane, H2, O2, O3 and N2O, that is only among the forms in which it lands from the gas. Atoms count as bonded within 1.22 times the sum of their covalent radii plus 0.1 Å, and hollows of different stacking aren't told apart.", "search": "The learned potential PET-MAD began 18 scans and 40 guesses with the bonds half made, and refined the lowest, which it also tried at 24 other places. Another learned potential climbed from 32 copies of the lowest tops. DFT tried 2 of the lowest paths, and a lower one may exist. Moves between sites and conformers are taken to be faster than the step. One calculator jumped between all these structures, which is the likely cause of any warning on its trajectory's energy.", "known_errors": ["Against 15 barriers of small molecules on Ru, Rh, Ir and NiAl, derived from measurements (three are those of functionals that match molecular beams, one of them RPBE), the mean absolute error was 0.41 eV (46% of the mean size) in rev-vdW-DF2, 0.50 (55%) in r²SCAN+rVV10, 0.35 (39%) in optB88-vdW and 0.16 (18%) in RPBE. On average rev-vdW-DF2 put the 7 from the gas 0.56 eV (77%) too low, the 5 splittings on the surface 0.29 eV (31%) too low and the 3 recombinations 0.28 eV (22%) too high. In rev-vdW-DF2, 29 differences between them of over 0.2 eV (0.87 on average) were 58% off, and 86% had the right sign. So rev-vdW-DF2 missed our pass mark (0.2 eV and 25%, with differences under 50% off and 85% right in sign). RPBE met it. Trends between faces are barely tested. No measured case had a halogen, a precursor or a large ligand, or was on Mo or a silicide.", "In all 26 whole reactions that were checked against tabulated enthalpies (of metal halides, carbonyls and RuO₄), all four methods put the way from the gaseous precursor to the film too far uphill, by a mean 1.6 to 1.9 eV a molecule (47% to 57% of the mean size). Their spread doesn't show this error, and how it's shared among the steps is unknown.", "A random 162 steps were searched again on PET-MAD alone, about three times as hard and from another seed. In rev-vdW-DF2 its top was over 0.1 eV lower (about 14% of a typical barrier) in 24, and that much higher in 11. Only 10 of the lower ones were converged saddles that lead to the products, and those were at most 0.5 eV lower.", "As a test of the program alone, VASP made r²SCAN+rVV10 single points on the same structures for 1099 steps of smaller fragments without spin. Its barriers differed from our DFT code's by a mean 0.004 eV (0.6% of their mean size), and by at most 0.03."], "outcome": "The top is a saddle that was converged on DFT's forces, with a negative curvature along its mode. DFT relaxations from its two sides gave the structures before and after it. Those could stop at 0.05 eV/Å, so either may be a shelf and no true minimum.", "top_above_the_reactants_eV": {"rev-vdW-DF2": 1.1, "r²SCAN+rVV10": 1.09, "optB88-vdW": 1.08, "RPBE": 1.47, "range": "0.39 eV, 33% of their mean size (0.02 eV without RPBE)"}, "reaction_energy_eV": {"rev-vdW-DF2": -0.49, "r²SCAN+rVV10": -0.81, "optB88-vdW": -0.65, "RPBE": -0.26, "range": "0.55 eV, 100% of their mean size (0.32 eV without RPBE)", "signs": "agree"}, "rates": {"about": "By transition-state theory, at kT/h over the highest in free energy of the top and the two sides, with no tunnelling, diffusion or count of equivalent paths. Where two fragments meet, a constant is per site, and is to be multiplied by both coverages. The adsorbate's atoms vibrate harmonically on a rigid slab, with imaginary modes and those under 50 cm⁻¹ raised to that, which understates the entropy of what is loosely bound.", "°C": [200, 300, 400], "forward": {"rev-vdW-DF2_zero_point_change_to_the_top_eV": -0.05, "rev-vdW-DF2_prefactor_over_the_top_at_300_°C_per_s": "2.3e+13", "log10_rate_constant_per_s": {"rev-vdW-DF2": [2.1, 4.1, 5.6], "r²SCAN+rVV10": [2.2, 4.2, 5.6], "optB88-vdW": [2.4, 4.3, 5.7], "RPBE": [-1.7, 0.9, 2.8], "range": [4.1, 3.4, 2.9], "range_without_RPBE": [0.3, 0.2, 0.1]}}, "backward": {"rev-vdW-DF2_zero_point_change_to_the_top_eV": -0.02, "rev-vdW-DF2_prefactor_over_the_top_at_300_°C_per_s": "1.1e+13", "log10_rate_constant_per_s": {"rev-vdW-DF2": [-3.7, -0.8, 1.3], "r²SCAN+rVV10": [-7.0, -3.5, -1.0], "optB88-vdW": [-5.2, -2.0, 0.3], "RPBE": [-5.1, -1.9, 0.4], "range": [3.3, 2.7, 2.3], "range_without_RPBE": [3.3, 2.7, 2.3]}}}, "in_rev-vdW-DF2": {"apart": {"Mo(NH)Cl4*": "Mo to 4 Mo; Cl to 1 Mo (×3); N to 1 Mo", "MoCl4*": "Mo to 1 Mo; Cl to 1 Mo (×4)", "NH*": "N to 4 Mo"}, "along_the_path": {"before": {"eV_against_the_top_on_the_structures_mesh": -0.33, "parting_Mo1–N6_Å": 2.09, "bonded": "Mo to 4 Mo and 1 N; Cl to 2 Mo; Cl to 1 Mo (×2); N to 2 Mo"}, "top": {"eV_against_the_top_on_the_structures_mesh": 0.0, "parting_Mo1–N6_Å": 2.2, "bonded": "Mo to 3 Mo and 1 N; Cl to 2 Mo (×2); Cl to 1 Mo; N to 3 Mo"}, "after": {"eV_against_the_top_on_the_structures_mesh": -0.18, "parting_Mo1–N6_Å": 2.99, "bonded": "Mo to 3 Mo and 1 N; Cl to 2 Mo; Cl to 1 Mo (×2); N to 4 Mo"}}, "at_the_top": {"bonds_to_the_slab_Å": {"Mo1–N(s)": [2.14], "Mo1–Mo(s)": [2.41, 2.87, 3.22], "Cl2–Mo(s)": [2.54, 2.74], "Cl3–Mo(s)": [2.59, 2.92], "Cl5–Mo(s)": [2.48], "N6–Mo(s)": [2.13, 2.2, 2.64]}, "own_bonds_Å": {"Mo1–Cl2": 2.76, "Mo1–Cl3": 2.64, "Mo1–Cl4": 2.34, "Mo1–Cl5": 2.48, "Mo1–N6": 2.2, "N6–H7": 1.03}, "bader_charge_e": -1.79, "bader_charges_e": {"Mo1": 1.34, "Cl2": -0.56, "Cl3": -0.57, "Cl4": -0.56, "Cl5": -0.57, "N6": -1.26, "H7": 0.39}, "work_function_eV": {"clean": 4.15, "with_it": 5.12}, "d_band_centre_of_the_bonded_atoms_when_clean_eV": -0.31, "largest_move_of_a_slab_atom_Å": 0.26, "wavenumbers_cm-1": "54i 62 68 85 107 123 134 142 154 165 206 212 222 244 279 350 364 468 685 787 3281", "structure_Å": "Mo1 0.00 0.00 1.65; Cl2 -0.30 -2.74 1.78; Cl3 -0.20 2.62 1.97; Cl4 0.89 -0.35 3.78; Cl5 -2.42 -0.14 2.18; N6 2.00 0.67 1.03; H7 2.49 0.64 1.94; Mo(s) 1.13 -0.69 -0.36; N(s) -0.53 0.85 -0.25; Mo(s) -2.07 -0.69 -0.21; Mo(s) 1.24 2.35 -0.17; Mo(s) -1.88 -3.62 -0.28; Mo(s) 0.96 -3.58 -0.26; Mo(s) -1.90 2.38 -0.39; Mo(s) 3.95 -0.54 -0.28"}}, "doubts": ["Some of these results are doubtful; see the notes after them."], "notes_on_the_results": {"doubts": ["MoCl4* has a moment in r²SCAN+rVV10 that differs from rev-vdW-DF2's by over 2 μB, so that energy may include the slab's own magnetism."]}, "run_times": ["a search for a fragment's poses with the learned potential PET-MAD (115 atoms): 762 s on 16 vCPUs (AMD EPYC).", "a search for a step's saddles with the learned potential PET-MAD (115 atoms): 1,447 s on 16 vCPUs (Intel Xeon).", "rev-vdW-DF2 search for a saddle and its ends in our DFT code, with the learned potential PET-MAD choosing the steps, 2 runs (115 atoms): 716 to 10,324 s each on 16 vCPUs (AMD EPYC, Intel Xeon).", "rev-vdW-DF2 relaxation of a slab in our DFT code (108 atoms): 56 s on 16 vCPUs (AMD EPYC).", "rev-vdW-DF2 single point on a slab in our DFT code, with a search for lower electronic states, 2 runs (108 atoms): 31 to 1,487 s each on 16 vCPUs (AMD EPYC, Intel Xeon).", "r²SCAN+rVV10 single point on a slab in our DFT code, with a search for lower electronic states, 2 runs (108 to 115 atoms): 200 to 227 s each on 16 vCPUs (AMD EPYC).", "optB88-vdW single point on a slab in our DFT code, with a search for lower electronic states, 2 runs (108 to 115 atoms): 67 to 95 s each on 16 vCPUs (AMD EPYC, Intel Xeon).", "RPBE single point on a slab in our DFT code, with a search for lower electronic states, 2 runs (108 to 115 atoms): 82 to 122 s each on 16 vCPUs (AMD EPYC, Intel Xeon).", "searches for saddles and their ends with a learned potential, and not DFT (115 atoms): 19 s on one shared H100.", "rev-vdW-DF2 single point on a slab in our DFT code, with a search for lower electronic states (115 atoms): 199 s on 32 vCPUs (AMD EPYC).", "rev-vdW-DF2 force constants of an adsorbate by finite differences in our DFT code, 2 runs (115 atoms): 732 to 784 s each on 16 vCPUs (AMD EPYC)."]}